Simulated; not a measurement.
{"title": "Infrared bands before and after a step. BH₃(g) → BH₂* + H*, at the two atoms of one dimer (bare Si and bare Si) on Si₀.₅Ge₀.₅(001)-2×1", "sort": "dissociative adsorption", "process": "epitaxy on Si₀.₅Ge₀.₅ from the vapour, or its doping, pretreatment or contamination", "equation": "BH₃(g) → BH₂* + H*", "surface": "Si₀.₅Ge₀.₅(001)-2×1: rows of dimers, eight to a cell. It is clean. The site is the two atoms of one dimer (Si and Si), which are bare. In the equation, * marks a group on the surface.", "molecules": ["borane"], "series": [{"series": "dissociative adsorption, as the crystal changes (reaction: BH₃(g) → BH₂* + H*; face: (001)-2×1; cover of the other sites: none; site: the two atoms of one dimer)", "what_changes": "the crystal", "here": "Si₀.₅Ge₀.₅, at the two atoms of one dimer (bare Si and bare Si)"}, {"series": "dissociative adsorption, as the strain changes (reaction: BH₃(g) → BH₂* + H*; crystal: Si₀.₅Ge₀.₅; face: (001)-2×1; cover of the other sites: none; at the two atoms of one dimer (bare Si and bare Si))", "what_changes": "the strain", "here": "none"}, {"series": "dissociative adsorption, as the reaction changes (crystal: Si₀.₅Ge₀.₅; face: (001)-2×1; cover of the other sites: none; at the two atoms of one dimer (bare Si and bare Si))", "what_changes": "the reaction", "here": "BH₃(g) → BH₂* + H*"}], "method": {"structures": "The slab has 7 atomic layers, and was built at the weighted mean of the r²SCAN+rVV10 lattice constants of Si and Ge. Its atoms are in one fixed random arrangement, apart from the site's, and other arrangements would give other values. Its lowest two layers are held, as is the underside's ending of H. The top's reconstruction and cover were chosen, and weren't tested against others. A learned potential (or in a few steps a rule) proposed the step's product, and r²SCAN+rVV10 in our DFT code relaxed it and the surface before the step. Lower forms may exist. The periodic cell is 15.69 by 15.69 Å at 90°, with about 10 Å of vacuum along z. For this record each method relaxed all but the 64 held atoms again, in that same cell, by our quasi-Newton optimiser on VASP's forces, to 0.015 eV/Å unless a doubt says otherwise.", "dft": "Plane-wave PAW DFT in VASP 6.6.1, with a cutoff of 520 eV, the single k-point (0.25, 0.25), Gaussian smearing of 0.02 eV, a dipole correction, and no spin unless a note says so. The slab's Ge has no semicore shells, but for some or all of the atoms that move. A value is r²SCAN+rVV10's unless it names another method.", "vibrations": "Each method's force constants are from central differences of its forces, at ±0.03 Å, or ±0.015 Å for an H on C, N, O, F or another H. Only the atoms whose positions are listed move: the added and the reacting groups, some other groups whose bond to H the step stretches, shortens or turns, and some of the atoms that hold them. The others are held in place, and atoms that a translation of the slab relates share their constants.", "bands": "A band gathers nearby modes with one assignment, and gives their summed intensity and their mean wavenumber, weighted by the intensities of r²SCAN+rVV10's modes. Another method's modes, and those with every moving H replaced by D, are matched by overlap, and left out where that is poor. Modes under 300 cm⁻¹ aren't given, nor the slab's own, nor most that are dark because like groups move out of phase. A band's coupling is the kinetic energy that the held neighbours would have as free masses, as a share of its own. It's stated from 4%, where the band is less sure, and the band is left out from 8%, or from 30% for a ligand's own motion. Some that are given still lie among the slab's own phonons, and would mix with them.", "assignments": "Our code makes the assignments, by each bond's share of the potential energy and the bends' kinetic energies. Shares are rough for bends, and for bonds in a ring or a bridge, so a name with a share under half is unsure too. “On” lists a group's bonded neighbours, and a dash says nothing of a bond's order. Symmetric and antisymmetric compare a bridge's bonds to like atoms, and otherwise the like bonds of the atom that is named first. A force constant is the Cartesian one between the bond's two atoms, along the bond, and not a valence one.", "intensities": "An intensity is the usual double-harmonic one, per mole of cells, for only the named directions of the field. The normal one is from the slope of the whole cell's dipole, so it includes the slab's screening, and is that for a field in the vacuum. That slope is found from the forces in fields of ±0.1 V/Å. No in-plane one is given for a structure with spin, a gap under 0.5 eV or Born charges that failed our checks, where a band that looks weak may be strong for a field along the surface.", "anharmonicity": "“With anharmonicity” is an estimate for stretches of H, which takes each bond as a Morse oscillator whose exponent is from DFT's forces at ±0.06 Å, with one exponent for all of a carbon's H. It's rough for hydrogen-bonded groups."}, "known_errors": ["Against 31 measured bands of groups on semiconductors, r²SCAN+rVV10's wavenumbers (with anharmonicity for stretches of H, and otherwise harmonic) are a median 0.6% off, or 12 cm⁻¹, with 12 too high. 30 are within 6%, and the worst is 7% off. Of 23 differences of 20 cm⁻¹ or more between like bands, 23 have the right sign, and their median error is 30%. That passed our marks, which were a median of 2.5%, nine in ten within 6%, four signs in five, and differences to 50%.", "Intensities weren't checked on surfaces. In 21 measured bands of 8 small gases, r²SCAN+rVV10's are a median 18% off, and lie between 0.7 and 1.6 times the measured ones, which are themselves unsure by 10 to 20%.", "On 10 structures, letting one more shell of atoms move moved the bands above 1200 cm⁻¹ by a median of under 0.1% (at most 0.9%), and moved or split the lower ones by a median 0.7% (at most 7.4%). The former's intensities of over 10 km/mol changed by a median of under 1% (at most 87%).", "On 10 structures, a cutoff of 800 eV with finer grids (or on a metal a finer k-mesh and semicore shells) moved the bands above 1200 cm⁻¹ by a median 0.4% (at most 0.9%), and moved or split the lower ones by a median 0.2% (at most 2.1%). The former's intensities of over 10 km/mol changed by a median 3% (at most 25%).", "Wavenumbers are unscaled, and are for this one structure at rest, with its periodic images moving in phase. Overtones, Fermi resonances, line widths, temperature, other conformers and sites, and coupling to groups that are held are all left out."], "after_the_step": {"moving_atoms": "BSi₂H₃", "modes_given": "10 of 18", "bands": [{"assignment": "antisymmetric B–H stretch of BH₂ on Si", "at": "B145", "modes": 1, "harmonic_per_cm": {"r²SCAN+rVV10": 2651, "rev-vdW-DF2": 2585}, "with_anharmonicity_per_cm": 2550, "harmonic_with_D_per_cm": 1983, "normal_intensity_km_per_mol": {"r²SCAN+rVV10": 0.1, "rev-vdW-DF2": 0.1}, "bond_Å": {"r²SCAN+rVV10": 1.194, "rev-vdW-DF2": 1.202}, "force_constant_eV_per_Å2": 22.1}, {"assignment": "symmetric B–H stretch of BH₂ on Si", "at": "B145", "modes": 1, "harmonic_per_cm": {"r²SCAN+rVV10": 2557, "rev-vdW-DF2": 2493}, "with_anharmonicity_per_cm": 2456, "harmonic_with_D_per_cm": 1849, "normal_intensity_km_per_mol": {"r²SCAN+rVV10": 27, "rev-vdW-DF2": 25}, "bond_Å": {"r²SCAN+rVV10": 1.194, "rev-vdW-DF2": 1.202}, "force_constant_eV_per_Å2": 22.1}, {"assignment": "Si–H stretch of SiH on two Ge and Si", "at": "Si12", "modes": 1, "harmonic_per_cm": {"r²SCAN+rVV10": 2124, "rev-vdW-DF2": 2043}, "with_anharmonicity_per_cm": 2043, "harmonic_with_D_per_cm": 1527, "normal_intensity_km_per_mol": {"r²SCAN+rVV10": 7.7, "rev-vdW-DF2": 7.0}, "bond_Å": {"r²SCAN+rVV10": 1.499, "rev-vdW-DF2": 1.513}, "force_constant_eV_per_Å2": 15.4}, {"assignment": "scissor of BH₂ on Si", "at": "B145", "modes": 1, "harmonic_per_cm": {"r²SCAN+rVV10": 1099, "rev-vdW-DF2": 1067}, "harmonic_with_D_per_cm": 846, "normal_intensity_km_per_mol": {"r²SCAN+rVV10": 12, "rev-vdW-DF2": 12}}, {"assignment": "wag of BH₂ on Si", "at": "B145", "modes": 1, "harmonic_per_cm": {"r²SCAN+rVV10": 856, "rev-vdW-DF2": 818}, "harmonic_with_D_per_cm": 663, "normal_intensity_km_per_mol": {"r²SCAN+rVV10": 5.4, "rev-vdW-DF2": 4.9}}, {"assignment": "Si–B stretch of BH₂ on Si", "at": "B145", "modes": 1, "harmonic_per_cm": {"r²SCAN+rVV10": 693, "rev-vdW-DF2": 679}, "harmonic_with_D_per_cm": 637, "normal_intensity_km_per_mol": {"r²SCAN+rVV10": 1.0, "rev-vdW-DF2": 0.7}, "bond_Å": {"r²SCAN+rVV10": 1.945, "rev-vdW-DF2": 1.947}, "force_constant_eV_per_Å2": 13.1}, {"assignment": "bend of SiH on two Ge and Si", "at": "Si12", "modes": 1, "harmonic_per_cm": {"r²SCAN+rVV10": 614, "rev-vdW-DF2": 586}, "harmonic_with_D_per_cm": 451, "normal_intensity_km_per_mol": {"r²SCAN+rVV10": 0.0, "rev-vdW-DF2": 0.0}}, {"assignment": "rock of BH₂ on Si", "at": "B145", "modes": 1, "harmonic_per_cm": {"r²SCAN+rVV10": 593, "rev-vdW-DF2": 575}, "harmonic_with_D_per_cm": 479, "normal_intensity_km_per_mol": {"r²SCAN+rVV10": 0.0, "rev-vdW-DF2": 0.0}}, {"assignment": "bend of SiH on two Ge and Si", "at": "Si12", "modes": 1, "harmonic_per_cm": {"r²SCAN+rVV10": 567, "rev-vdW-DF2": 526}, "harmonic_with_D_per_cm": 436, "normal_intensity_km_per_mol": {"r²SCAN+rVV10": 0.2, "rev-vdW-DF2": 0.2}}, {"assignment": "torsion of BH₂ on Si", "at": "B145", "modes": 1, "harmonic_per_cm": {"r²SCAN+rVV10": 482, "rev-vdW-DF2": 479}, "harmonic_with_D_per_cm": 368, "normal_intensity_km_per_mol": {"r²SCAN+rVV10": 0.0, "rev-vdW-DF2": 0.0}}], "agreement": "rev-vdW-DF2's wavenumbers lie a mean 3.4% below r²SCAN+rVV10's, and it agrees on the order of 11 of 11 pairs of bands 20 to 200 cm⁻¹ apart.", "positions_Å": "Si11 8.65 7.95 13.93; Si12 11.10 7.90 13.88; B145 9.14 8.00 15.81; H146 11.60 7.97 15.29; H147 9.32 6.98 16.40; H148 9.36 9.05 16.34"}, "difference_spectrum": {"about": "r²SCAN+rVV10's harmonic spectrum of the moving groups alone, after the step less before, for a field along the normal, with Gaussian lines 20 cm⁻¹ wide at half height. These are its largest peaks above 950 cm⁻¹ that come from the bands given, each as the km/mol of one line of the same height. A band that only shifts makes a loss beside a gain, though one of the two can be too low or too weak to be listed. Gases aren't included. Nor are any groups that were held, whose intensities can change by as much or more, as an adsorbate screens or turns them.", "peaks": [{"per_cm": 2557, "gain": 27, "mostly": "symmetric B–H stretch of BH₂ on Si"}, {"per_cm": 2124, "gain": 7.7, "mostly": "Si–H stretch of SiH on two Ge and Si"}, {"per_cm": 1099, "gain": 12, "mostly": "scissor of BH₂ on Si"}]}, "notes": ["PBEsol gives no values after the step. It relaxed to another structure than r²SCAN+rVV10's, in which B145–H146 and Si12–B145 formed.", "No bands were calculated before the step, where the reacting site has only bare atoms."], "run_times": ["r²SCAN+rVV10 relaxation in VASP, after a rough warm-up in PBEsol (148 atoms): 1,948 s on 32 vCPUs (AMD EPYC).", "r²SCAN+rVV10 force constants and dipole derivatives by finite differences in VASP, after a rough warm-up in PBEsol, 2 runs (148 atoms): 7,107 to 7,898 s each on 32 vCPUs (AMD EPYC).", "r²SCAN+rVV10 forces in two fields along the normal in VASP, after a rough warm-up in PBEsol (148 atoms): 1,164 s on 32 vCPUs (Intel Xeon).", "rev-vdW-DF2 relaxation in VASP, after a rough warm-up in PBEsol (148 atoms): 3,079 s on 16 vCPUs (AMD EPYC).", "rev-vdW-DF2 force constants and dipole derivatives by finite differences in VASP, after a rough warm-up in PBEsol (148 atoms): 9,977 s on 16 vCPUs (AMD EPYC).", "rev-vdW-DF2 forces in two fields along the normal in VASP, after a rough warm-up in PBEsol (148 atoms): 1,814 s on 16 vCPUs (AMD EPYC).", "PBEsol relaxation in VASP, after a rough warm-up in PBEsol (148 atoms): 2,528 s on 16 vCPUs (AMD EPYC).", "PBEsol force constants and dipole derivatives by finite differences in VASP, after a rough warm-up in PBEsol (148 atoms): 5,856 s on 16 vCPUs (Intel Xeon).", "PBEsol Born charges by perturbation theory in VASP, after a rough warm-up in PBEsol (148 atoms): 2,044 s on 16 vCPUs (AMD EPYC).", "PBEsol forces in two fields along the normal in VASP, after a rough warm-up in PBEsol (148 atoms): 729 s on 16 vCPUs (AMD EPYC)."]}